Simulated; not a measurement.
{"formula": "BaMgPtZn2", "space_group": "Imm2", "property": "orbital make-up of the electronic states", "method": {"name": "r²SCAN, with Löwdin's projections of the states", "program": "our DFT code", "known_error": "In our tests on 61 crystals, our DFT code and VASP agreed within 0.05 eV on a centre and 1 point on a share nine times in ten, but another choice of orbitals often changes a share by 10 to 60% of itself, and typically moves a centre by 0.1 eV, or by 0.3 for an early metal's d and 0.7 for a metal's p."}, "notes": ["Our DFT code projects the states on free atoms' orbitals, made orthogonal by Löwdin's method, and our own script averages over energy, so counts and shares are approximate.", "A shell's centre is the mean energy of the middle 80% of its filled states, over all its element's atoms, and its marks are the means around their 10% and 90% points. Its count includes its share of the bonds, so a formally empty shell has one too.", "In our tests against measurement (in arXiv:1505.05245 and arXiv:2007.11150), r²SCAN put the d states of Zn and Cd 1.6 to 3.2 eV too high.", "Energies are from the Fermi level, and states are counted down to −12 eV, or −17 for Ba 5p and Zn 3d. A shell may have gaps between its marks, so its centre is a mean and needn't be a level. Weight in a distant band can pull a mark far out, and the centre too.", "Densities of states are of both spins, and are converged to about 5%, except beside narrow peaks and in dips. Those at the Fermi level are averaged over about 0.1 eV, so beside a steep edge they take in its tail.", "The empty d shell of Ba is projected on for the shares, and not for the counts.", "The d shell of Ba is wide enough to take in part of the neighbours' states, so its weight at the Fermi level can be too high.", "These states are calculated without spin–orbit coupling, which would split Ba 5p and Pt 5d."], "caution": "Some of these results are doubtful; see the notes after them.", "structure": {"cell": {"a": 4.371, "b": 4.393, "c": 11.732}, "sites": [["Ba", "2a", 0, 0, 0], ["Mg", "2b", 0, 0.5, 0.2401], ["Pt", "2a", 0, 0, 0.6101], ["Zn", "2a", 0, 0, 0.3859], ["Zn", "2b", 0, 0.5, 0.7404]], "relaxed_in": "r²SCAN", "starting_structure": "a calculated one from the Alexandria database"}, "values": {"filled_shells": {"Ba 5p": {"electrons_per_atom": 6.0, "centre_eV": -13.57, "lower_mark_eV": -13.7, "upper_mark_eV": -13.2}, "Pt 5d": {"electrons_per_atom": 9.5, "centre_eV": -3.08, "lower_mark_eV": -4.0, "upper_mark_eV": -2.2}, "Zn 3d": {"electrons_per_atom": 10.0, "centre_eV": -7.38, "lower_mark_eV": -7.6, "upper_mark_eV": -7.1}}, "states_at_the_fermi_level_per_eV_per_atom": 0.47, "mean_states_per_eV_per_atom_in_ranges_from_the_fermi_level": {"−1.5 to 0 eV": 0.36, "−0.3 to 0 eV": 0.46, "0 to 0.3 eV": 0.48, "0 to 1.5 eV": 0.55}, "shares_at_the_fermi_level_percent": {"Ba 5d": 32, "Pt 5d": 7, "Zn 3d": 1, "the rest": 60}, "states_at_the_fermi_level_per_eV_per_atom_of_its_element": {"Ba 5d": 0.76, "Pt 5d": 0.17, "Zn 3d": 0.007}}, "ground_state": {"method": "r²SCAN", "program": "our DFT code", "energy_above_hull_meV_per_atom": 75, "magnetic_order": "none"}, "notes_on_the_results": {"notes": ["Within 1.5 eV of the Fermi level the density of states, per eV and atom and averaged over about 0.1 eV, is highest (0.72) at +0.80 eV. Within 1.5 eV of the Fermi level it is lowest (0.27) at −1.15 eV.", "The rest of the states lies in shells that aren't named, such as most elements' outer s, or in no orbital, as between the atoms. At the Fermi level it is so large that the named shells are a poor description. Most metals' empty p shells aren't projected on, so their neighbours' counts and shares take in part of that weight."]}, "run_times": {"this_property": ["Our DFT code, r²SCAN single point with density of states, 2 runs (5 atoms, 9×9×9 k-mesh, 16×16×16 k-mesh for the density of states): 34 to 36 s each on 16 vCPUs (AMD EPYC).", "Of these, the runs added for the analysis of the shells (methods run: r²SCAN) used 9.6 vCPU-minutes.", "Of these, the runs added for the analysis of the Fermi level (methods run: r²SCAN) used 9.1 vCPU-minutes.", "A calculation may also rest on runs that weren't added for it."]}}